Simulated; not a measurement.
{"material": "SrSnO₃/PbZr₀.₂₅Hf₀.₇₅O₃ on PbZr₀.₂₅Hf₀.₇₅O₃(001)", "family": "junctions of perovskite oxides", "design": {"substrate": "PbZr0.25Hf0.75O3", "face": "001", "first": "SrSnO3", "second": "PbZr0.25Hf0.75O3"}, "junction": "SrSnO₃/PbZr₀.₂₅Hf₀.₇₅O₃ on PbZr₀.₂₅Hf₀.₇₅O₃(001)", "structure": "perovskite", "substrate": "PbZr₀.₂₅Hf₀.₇₅O₃", "face": "(001)", "method": {"program": "dft", "version": "0.2.0 for most permittivities and relaxations of superlattices", "settings": "PAW at 520 eV. Each layer is relaxed in r²SCAN as a strained bulk crystal. Its band edges are those of a dielectric-dependent hybrid, which is PBE0 with its share of exact exchange set once to the inverse of the layer's electronic permittivity in r²SCAN. r²SCAN adds the shifts from a finer k-mesh and from spin–orbit coupling. The potentials at the atoms of an r²SCAN superlattice line up the two layers, whose middles are held while the interfaces relax, and the barriers are the mean of its two interfaces'."}, "check_against_measurements": {"summary": "The barrier for holes was compared with five measured junctions (Schafranek et al., 2011; Treske et al., 2015; Baniecki et al., 2017; Kim et al., 2019; Hoffmann et al., 2026), which are too few for a verdict. Two of the five are photoemission values that their authors think 0.3 and 0.4 eV too small, and two more junctions were left out since laboratories disagree. Its mean error was 0.58 eV in a value, more than the measured values' mean size of 0.34 eV, and 0.43 eV in a change between two junctions, which beats predicting no change (0.73 eV) only through one of the five. Two barriers calculated as 1.1 eV were measured as 0.16 and 0.30 eV, and one calculated as −0.54 eV as 0.15 eV. HSE06, which hadn't been chosen beforehand, did better on the same five, with 0.37 eV in a value and 0.16 eV in a change. The barrier for electrons did worse than predicting no change, with a mean error of 1.2 eV on six junctions, whose values were derived from valence offsets and gaps, or from tunnelling fits that their authors call underestimates (Kim et al., 2017 and 2019; Cho et al., 2021). Alloys and the gaps are unchecked.", "properties": {"barrier for holes": {"bar": "missed, with too few cases, an error in a change of 0.43 eV, against a bar of 0.35 and 0.73 for predicting no change, and an error in a value of 0.58 eV, against a bar of 0.17", "least_change_taken_as_resolved": "0.75 eV"}}, "failed": {"barrier for electrons": "an error in a change of 0.83 eV, against a bar of 0.13 and 0.27 for predicting no change"}}, "warnings": "An alloy is one small ordered cell, the interfaces are undoped, and the atoms don't vibrate. Whether a layer could be grown, or would relax its strain, separate or take another structure, is untested. Each bulk layer keeps a centre of inversion, so a ferroelectric is calculated unpolarised. The superlattice's free planes can polarise. In five junctions with a titanate, barring their moves in the plane changed the r²SCAN line-up by up to 0.05 eV. Relaxed in the DFT code's r²SCAN, eleven alloys' lattice constants lay from 0.1% below to 0.8% above the interpolated ones, so an alloy's strains can be out by that much. Two B cations in equal amounts are in rock-salt order, whose gap may be far from a random alloy's. The layers share an AO plane at one interface and a BO₂ plane at the other, and the barriers are the mean of the two. Those planes leave no charge even where the cations' valences differ, so any electron gas is left out.", "definitions": "The barrier for electrons is the second layer's conduction edge less the first's, and that for holes is the first's valence edge less the second's. Of the four methods, the last is the result, and the only one that the check against measurements speaks of. The substrate only sets the lattice in the plane. Strain is positive under tension, against a lattice that in an alloy is interpolated linearly between calculated ones.", "barriers_from_the_first_layer_into_the_second_eV": {"r²SCAN": {"electrons": 1.395, "holes": -0.654}, "HSE06": {"electrons": 1.45, "holes": -1.026}, "dielectric-dependent hybrid": {"electrons": 1.267, "holes": -1.394}, "that hybrid with spin–orbit coupling": {"electrons": 0.898, "holes": -1.387}}, "calculated_alignment": "staggered (type II)", "layers": [{"material": "SrSnO₃", "is_an_ordered_model_of_an_alloy": false, "strains_along_the_cell_vectors_in_the_plane_percent": [1.73, 1.73], "principal_strains_in_the_plane_percent": [1.73, 1.73], "strain_along_the_growth_percent": -1.3, "mean_bonds_A": {"Sn–O": 2.075}, "mean_B_O_B_angles_degrees": {"in the plane": 159.7, "across the plane": 155.7}, "electronic_permittivity_r2scan": 4.05, "share_of_exact_exchange": 0.247, "orbitals_of_the_edges_r2scan": {"valence": {"O 2p": 0.992, "Sr 4p": 0.005}, "conduction": {"O 2s": 0.225, "O 2p": 0.227, "Sn 5s": 0.449, "Sr 4s": 0.007, "Sr 5s": 0.091}}, "gap_eV": {"r²SCAN": 2.4, "HSE06": 3.292, "dielectric-dependent hybrid": 3.983, "that hybrid with spin–orbit coupling": 3.988}, "structure_before_relaxing_A": {"symbols": ["O", "O", "O", "O", "O", "O", "O", "O", "O", "O", "O", "O", "Sn", "Sn", "Sn", "Sn", "Sr", "Sr", "Sr", "Sr"], "cell": [[5.822, 0.0, 0.0], [0.0, 5.822, 0.0], [0.0, 0.0, 8.011136]], "positions": [[1.30995, 1.60105, -0.200267], [4.22095, 1.30995, 0.200267], [1.60105, 4.51205, -0.200267], [4.51205, 4.22095, 0.200267], [0.291116, 0.0, 2.002784], [2.619884, 2.911, 2.002784], [1.30995, 1.60105, 4.205835], [4.22095, 1.30995, 3.805301], [1.60105, 4.51205, 4.205835], [4.51205, 4.22095, 3.805301], [-0.291116, 0.0, 6.008352], [3.202116, 2.911, 6.008352], [0.0, 0.0, 0.0], [2.911, 2.911, 0.0], [0.0, 0.0, 4.005568], [2.911, 2.911, 4.005568], [2.911, 0.0, 2.002784], [0.0, 2.911, 2.002784], [2.911, 0.0, 6.008352], [0.0, 2.911, 6.008352]]}, "structure_after_relaxing_A": {"symbols": ["O", "O", "O", "O", "O", "O", "O", "O", "O", "O", "O", "O", "Sn", "Sn", "Sn", "Sn", "Sr", "Sr", "Sr", "Sr"], "cell": [[5.822, 0.0, 0.0], [0.0, 5.822, 0.0], [0.0, 0.0, 7.98909]], "positions": [[1.299642, 1.608958, 7.692541], [4.210642, 1.302042, 0.296549], [1.611358, 4.519958, 7.692541], [4.522358, 4.213042, 0.296549], [0.420612, 0.089626, 1.997272], [2.490388, 3.000626, 1.997272], [1.299642, 1.608958, 4.291094], [4.210642, 1.302042, 3.697996], [1.611358, 4.519958, 4.291094], [4.522358, 4.213042, 3.697996], [5.401388, -0.089626, 5.991817], [3.331612, 2.821374, 5.991817], [0.0, 0.0, 0.0], [2.911, 2.911, 0.0], [0.0, 0.0, 3.994545], [2.911, 2.911, 3.994545], [2.942824, -0.149103, 1.997272], [-0.031824, 2.761897, 1.997272], [2.879176, 0.149103, 5.991817], [0.031824, 3.060103, 5.991817]]}}, {"material": "PbZr₀.₂₅Hf₀.₇₅O₃", "is_an_ordered_model_of_an_alloy": true, "strains_along_the_cell_vectors_in_the_plane_percent": [0.0, 0.0], "principal_strains_in_the_plane_percent": [0.0, 0.0], "strain_along_the_growth_percent": -0.07, "mean_bonds_A": {"Zr–O": 2.104, "Hf–O": 2.09}, "mean_B_O_B_angles_degrees": {"in the plane": 158.8, "across the plane": 158.7}, "electronic_permittivity_r2scan": 5.81, "share_of_exact_exchange": 0.172, "orbitals_of_the_edges_r2scan": {"valence": {"O 2p": 0.765, "Pb 6s": 0.226}, "conduction": {"O 2s": 0.148, "O 2p": 0.065, "Zr 4d": 0.028, "Hf 5s": 0.007, "Hf 6s": 0.006, "Hf 5d": 0.062, "Pb 6p": 0.677}}, "gap_eV": {"r²SCAN": 3.141, "HSE06": 3.716, "dielectric-dependent hybrid": 3.856, "that hybrid with spin–orbit coupling": 3.499}, "structure_before_relaxing_A": {"symbols": ["O", "O", "O", "O", "O", "O", "O", "O", "O", "O", "O", "O", "Zr", "Hf", "Hf", "Hf", "Pb", "Pb", "Pb", "Pb"], "cell": [[5.822, 0.0, 0.0], [0.0, 5.822, 0.0], [0.0, 0.0, 8.233]], "positions": [[1.30995, 1.60105, -0.205839], [4.22095, 1.30995, 0.205839], [1.60105, 4.51205, -0.205839], [4.51205, 4.22095, 0.205839], [0.291081, 0.0, 2.05825], [2.619919, 2.911, 2.05825], [1.30995, 1.60105, 4.322339], [4.22095, 1.30995, 3.910661], [1.60105, 4.51205, 4.322339], [4.51205, 4.22095, 3.910661], [-0.291081, 0.0, 6.17475], [3.202081, 2.911, 6.17475], [0.0, 0.0, 0.0], [2.911, 2.911, 0.0], [0.0, 0.0, 4.1165], [2.911, 2.911, 4.1165], [2.911, 0.0, 2.05825], [0.0, 2.911, 2.05825], [2.911, 0.0, 6.17475], [0.0, 2.911, 6.17475]]}, "structure_after_relaxing_A": {"symbols": ["O", "O", "O", "O", "O", "O", "O", "O", "O", "O", "O", "O", "Zr", "Hf", "Hf", "Hf", "Pb", "Pb", "Pb", "Pb"], "cell": [[5.822, 0.0, 0.0], [-0.0, 5.822, 0.0], [-0.00144, -0.004719, 8.226896]], "positions": [[1.266545, 1.648839, 7.935858], [4.165332, 1.267692, 0.288753], [1.655228, 4.549589, 7.938144], [4.554014, 4.168443, 0.291039], [0.386754, 0.03505, 2.064851], [2.529366, 2.948839, 2.05717], [1.291681, 1.614838, 4.40377], [4.203784, 1.293047, 3.822473], [1.616775, 4.524234, 4.404423], [4.528879, 4.202443, 3.823126], [5.433806, -0.039769, 6.162045], [3.291194, 2.868442, 6.169726], [-0.0, -0.0, -0.0], [2.911, 2.911, -0.0], [-0.00072, -0.002359, 4.113448], [2.91028, 2.908641, 4.113448], [2.947306, -0.066385, 2.061333], [-0.039514, 2.848901, 2.06409], [2.873253, 0.061666, 6.165563], [0.038074, 2.968381, 6.162806]]}}], "superlattice": {"thicknesses_A": {"PbZr₀.₂₅Hf₀.₇₅O₃": 22.6, "SrSnO₃": 26.0}, "atoms_held": [1, 3, 6, 8, 11, 14, 17, 20, 23, 26, 29, 31, 34, 36, 39, 42, 45, 48, 51, 53, 56, 59, 63, 66, 70, 73, 76, 79, 82, 85, 89, 92, 95, 98, 102, 105, 108, 111, 115, 118], "structure_before_relaxing_A": {"symbols": ["O", "O", "O", "O", "O", "O", "O", "O", "O", "O", "O", "O", "O", "O", "O", "O", "O", "O", "O", "O", "O", "O", "O", "O", "O", "O", "O", "O", "O", "O", "O", "O", "O", "Zr", "Zr", "Zr", "Hf", "Hf", "Hf", "Hf", "Hf", "Hf", "Hf", "Hf", "Pb", "Pb", "Pb", "Pb", "Pb", "Pb", "Pb", "Pb", "Pb", "Pb", "Pb", "O", "O", "O", "O", "O", "O", "O", "O", "O", "O", "O", "O", "O", "O", "O", "O", "O", "O", "O", "O", "O", "O", "O", "O", "O", "O", "O", "O", "O", "O", "O", "O", "O", "O", "O", "O", "O", "O", "O", "Sn", "Sn", "Sn", "Sn", "Sn", "Sn", "Sn", "Sn", "Sn", "Sn", "Sn", "Sn", "Sn", "Sr", "Sr", "Sr", "Sr", "Sr", "Sr", "Sr", "Sr", "Sr", "Sr", "Sr", "Sr", "Sr"], "cell": [[5.822, 0.0, 0.0], [-0.0, 5.822, 0.0], [-0.00396, -0.012977, 48.588506]], "positions": [[1.264025, 1.640581, 48.297468], [1.266545, 1.648839, 7.935858], [1.265105, 1.64412, 16.162754], [4.163892, 1.262973, 8.515649], [4.162452, 1.258254, 16.742545], [1.652708, 4.541331, 48.299754], [1.655228, 4.549589, 7.938144], [1.653788, 4.54487, 16.16504], [4.552574, 4.163724, 8.517935], [4.551134, 4.159005, 16.744831], [0.386754, 0.03505, 2.064851], [0.385314, 0.030331, 10.291747], [0.383874, 0.025612, 18.518643], [2.529366, 2.948839, 2.05717], [2.527926, 2.94412, 10.284066], [2.526486, 2.939401, 18.510962], [1.291681, 1.614838, 4.40377], [1.290241, 1.610119, 12.630666], [1.288801, 1.6054, 20.857562], [4.203784, 1.293047, 3.822473], [4.202344, 1.288328, 12.049369], [4.200904, 1.283609, 20.276265], [1.616775, 4.524234, 4.404423], [1.615335, 4.519515, 12.631319], [1.613895, 4.514796, 20.858215], [4.528879, 4.202443, 3.823126], [4.527439, 4.197724, 12.050022], [4.525999, 4.193005, 20.276918], [5.433806, 5.782231, 6.162045], [5.432366, 5.777512, 14.388941], [3.291194, 2.868442, 6.169726], [3.289754, 2.863723, 14.396622], [3.288314, 2.859004, 22.623518], [0.0, -0.0, -0.0], [5.82056, 5.817281, 8.226896], [5.81912, 5.812562, 16.453792], [2.90956, 2.906281, 8.226896], [2.90812, 2.901562, 16.453792], [5.82128, 5.819641, 4.113448], [5.81984, 5.814922, 12.340344], [5.8184, 5.810203, 20.56724], [2.91028, 2.908641, 4.113448], [2.90884, 2.903922, 12.340344], [2.9074, 2.899203, 20.56724], [2.947306, 5.755615, 2.061333], [2.945866, 5.750896, 10.288229], [2.944426, 5.746177, 18.515125], [5.782486, 2.848901, 2.06409], [5.781046, 2.844182, 10.290986], [5.779606, 2.839463, 18.517882], [2.873253, 0.061666, 6.165563], [2.871813, 0.056947, 14.392459], [0.038074, 2.968381, 6.162806], [0.036634, 2.963662, 14.389702], [0.035194, 2.958943, 22.616598], [1.295682, 1.595981, 24.324688], [1.295682, 1.595981, 32.313778], [1.295682, 1.595981, 40.302868], [4.206682, 1.289065, 24.917786], [4.206682, 1.289065, 32.906876], [4.206682, 1.289065, 40.895966], [4.210642, 1.302042, 0.296549], [1.607398, 4.506981, 24.324688], [1.607398, 4.506981, 32.313778], [1.607398, 4.506981, 40.302868], [4.518398, 4.200065, 24.917786], [4.518398, 4.200065, 32.906876], [4.518398, 4.200065, 40.895966], [4.522358, 4.213042, 0.296549], [0.416652, 0.076649, 26.618509], [0.416652, 0.076649, 34.607599], [0.416652, 0.076649, 42.596689], [2.486428, 2.987649, 26.618509], [2.486428, 2.987649, 34.607599], [2.486428, 2.987649, 42.596689], [1.295682, 1.595981, 28.912331], [1.295682, 1.595981, 36.901421], [1.295682, 1.595981, 44.890511], [4.206682, 1.289065, 28.319233], [4.206682, 1.289065, 36.308323], [4.206682, 1.289065, 44.297413], [1.607398, 4.506981, 28.912331], [1.607398, 4.506981, 36.901421], [1.607398, 4.506981, 44.890511], [4.518398, 4.200065, 28.319233], [4.518398, 4.200065, 36.308323], [4.518398, 4.200065, 44.297413], [5.397428, 5.719397, 22.623964], [5.397428, 5.719397, 30.613054], [5.397428, 5.719397, 38.602144], [5.397428, 5.719397, 46.591234], [3.327652, 2.808397, 30.613054], [3.327652, 2.808397, 38.602144], [3.327652, 2.808397, 46.591234], [5.81804, 5.809023, 24.621237], [5.81804, 5.809023, 32.610327], [5.81804, 5.809023, 40.599417], [2.90704, 2.898023, 24.621237], [2.90704, 2.898023, 32.610327], [2.90704, 2.898023, 40.599417], [2.911, 2.911, 0.0], [5.81804, 5.809023, 28.615782], [5.81804, 5.809023, 36.604872], [5.81804, 5.809023, 44.593962], [2.90704, 2.898023, 28.615782], [2.90704, 2.898023, 36.604872], [2.90704, 2.898023, 44.593962], [2.938864, 5.65992, 26.618509], [2.938864, 5.65992, 34.607599], [2.938864, 5.65992, 42.596689], [5.786216, 2.74892, 26.618509], [5.786216, 2.74892, 34.607599], [5.786216, 2.74892, 42.596689], [2.875216, 0.136126, 22.623964], [2.875216, 0.136126, 30.613054], [2.875216, 0.136126, 38.602144], [2.875216, 0.136126, 46.591234], [0.027864, 3.047126, 30.613054], [0.027864, 3.047126, 38.602144], [0.027864, 3.047126, 46.591234]]}, "structure_after_relaxing_A": {"symbols": ["O", "O", "O", "O", "O", "O", "O", "O", "O", "O", "O", "O", "O", "O", "O", "O", "O", "O", "O", "O", "O", "O", "O", "O", "O", "O", "O", "O", "O", "O", "O", "O", "O", "Zr", "Zr", "Zr", "Hf", "Hf", "Hf", "Hf", "Hf", "Hf", "Hf", "Hf", "Pb", "Pb", "Pb", "Pb", "Pb", "Pb", "Pb", "Pb", "Pb", "Pb", "Pb", "O", "O", "O", "O", "O", "O", "O", "O", "O", "O", "O", "O", "O", "O", "O", "O", "O", "O", "O", "O", "O", "O", "O", "O", "O", "O", "O", "O", "O", "O", "O", "O", "O", "O", "O", "O", "O", "O", "O", "Sn", "Sn", "Sn", "Sn", "Sn", "Sn", "Sn", "Sn", "Sn", "Sn", "Sn", "Sn", "Sn", "Sr", "Sr", "Sr", "Sr", "Sr", "Sr", "Sr", "Sr", "Sr", "Sr", "Sr", "Sr", "Sr"], "cell": [[5.822, 0.0, 0.0], [0.0, 5.822, 0.0], [-0.00396, -0.012977, 48.588506]], "positions": [[1.349226, 1.566099, 48.288782], [1.266545, 1.648839, 7.935858], [1.314536, 1.587331, 16.151894], [4.163892, 1.262973, 8.515649], [4.165098, 1.249338, 16.704367], [1.57834, 4.45745, 48.285529], [1.655228, 4.549589, 7.938144], [1.602064, 4.486935, 16.156782], [4.552574, 4.163724, 8.517935], [4.55019, 4.150792, 16.711222], [0.2856, -0.147651, 2.075138], [0.385314, 0.030331, 10.291747], [0.300507, -0.148832, 18.53285], [2.612877, 2.770612, 2.051075], [2.527926, 2.94412, 10.284066], [2.608646, 2.771183, 18.519158], [1.349936, 1.549613, 4.403622], [1.290241, 1.610119, 12.630666], [1.369215, 1.519451, 20.876381], [4.198784, 1.276548, 3.874337], [4.202344, 1.288328, 12.049369], [4.188472, 1.25782, 20.363847], [1.556303, 4.457778, 4.412981], [1.615335, 4.519515, 12.631319], [1.568812, 4.4605, 20.8876], [4.528098, 4.187413, 3.876839], [4.527439, 4.197724, 12.050022], [4.512775, 4.194908, 20.329605], [5.427404, 5.716416, 6.168714], [5.432366, 5.777512, 14.388941], [3.2898, 2.816127, 6.169839], [3.289754, 2.863723, 14.396622], [3.270632, 2.833804, 22.626366], [0.033011, 0.04559, 0.005151], [5.82056, 5.817281, 8.226896], [5.82172, 5.848259, 16.44429], [2.90956, 2.906281, 8.226896], [2.908518, 2.931495, 16.443767], [5.825171, 5.865238, 4.133003], [5.81984, 5.814922, 12.340344], [5.829458, 5.852103, 20.595067], [2.905302, 2.954048, 4.126335], [2.90884, 2.903922, 12.340344], [2.899316, 2.940006, 20.582953], [2.982858, 6.062522, 2.052882], [2.945866, 5.750896, 10.288229], [2.967064, 6.034644, 18.542765], [5.747897, 3.155591, 2.052431], [5.781046, 2.844182, 10.290986], [5.754349, 3.140161, 18.532783], [2.880743, 0.156665, 6.163781], [2.871813, 0.056947, 14.392459], [0.031447, 3.070166, 6.158659], [0.036634, 2.963662, 14.389702], [0.077342, 3.041085, 22.645981], [1.308048, 1.58025, 24.340787], [1.295682, 1.595981, 32.313778], [1.296842, 1.59535, 40.297613], [4.198861, 1.281515, 24.933025], [4.206682, 1.289065, 32.906876], [4.208293, 1.288881, 40.892072], [4.181418, 1.28906, 0.227134], [1.597738, 4.499985, 24.327127], [1.607398, 4.506981, 32.313778], [1.607522, 4.506047, 40.297838], [4.500392, 4.212736, 24.954631], [4.518398, 4.200065, 32.906876], [4.519211, 4.200214, 40.892001], [4.52337, 4.17882, 0.23767], [0.416858, 0.077896, 26.62168], [0.416652, 0.076649, 34.607599], [0.422531, 0.077628, 42.585916], [2.481435, 2.985482, 26.622251], [2.486428, 2.987649, 34.607599], [2.485466, 2.988666, 42.58993], [1.294816, 1.595044, 28.914372], [1.295682, 1.595981, 36.901421], [1.300414, 1.593954, 44.880578], [4.20609, 1.28816, 28.324278], [4.206682, 1.289065, 36.308323], [4.20603, 1.284901, 44.286491], [1.607559, 4.506839, 28.914085], [1.607398, 4.506981, 36.901421], [1.611767, 4.506663, 44.880338], [4.518703, 4.197839, 28.324688], [4.518398, 4.200065, 36.308323], [4.523858, 4.194263, 44.286734], [5.42187, 5.731942, 22.628791], [5.396836, 5.718756, 30.614484], [5.397428, 5.719397, 38.602144], [5.434637, 5.732559, 46.56735], [3.32713, 2.80757, 30.614442], [3.327652, 2.808397, 38.602144], [3.332334, 2.813845, 46.579344], [5.803802, 5.804089, 24.62682], [5.81804, 5.809023, 32.610327], [5.819166, 5.808693, 40.593849], [2.92083, 2.894856, 24.628216], [2.90704, 2.898023, 32.610327], [2.907559, 2.897475, 40.596473], [2.900464, 2.940644, 0.005617], [5.817026, 5.807565, 28.618352], [5.81804, 5.809023, 36.604872], [5.820683, 5.807479, 44.574967], [2.9064, 2.896669, 28.618355], [2.90704, 2.898023, 36.604872], [2.910799, 2.896262, 44.586307], [2.933399, 5.659828, 26.633812], [2.938864, 5.65992, 34.607599], [2.940802, 5.657154, 42.588576], [5.787353, 2.746415, 26.625757], [5.786216, 2.74892, 34.607599], [5.788245, 2.747463, 42.587016], [2.883275, 0.129716, 22.625853], [2.874789, 0.135969, 30.615516], [2.875216, 0.136126, 38.602144], [2.897489, 0.133622, 46.568403], [0.027133, 3.046402, 30.614828], [0.027864, 3.047126, 38.602144], [0.030816, 3.052463, 46.566254]]}}, "run_times": ["r²SCAN relaxation of a strained layer in the DFT code, 4 runs (20 atoms): 22 to 144 s each on 16 vCPUs (AMD EPYC, Intel Xeon).", "r²SCAN bands and permittivity of a strained layer in the DFT code, 2 runs (20 atoms): 96 to 363 s each on 16 vCPUs (AMD EPYC, Intel Xeon).", "r²SCAN, HSE06, dielectric-dependent hybrid and spin–orbit levels of a strained layer in the DFT code, 2 runs (20 atoms): 138 to 220 s each on 16 vCPUs (AMD EPYC, Intel Xeon).", "r²SCAN relaxation of the superlattice (120 atoms): 283 s on 16 vCPUs (AMD EPYC)."]}